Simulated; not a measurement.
{"formula": "C7H10N2O2", "space_group": "P-1", "property": "band gap under pressure", "method": {"name": "r²SCAN+rVV10, from cells of slightly less and more volume with the shape and atoms relaxed, at 0 K", "program": "dft", "known_error": "In our tests of r²SCAN on nine mostly stiff crystals without moments, the gap's dE/d ln V was on average 1.0 eV from the measured one and its dE/dP 7 meV per GPa, though a soft crystal's error per GPa can be many times that."}, "notes": ["Its molecules, chains or layers are only weakly bound to one another, so the modulus, and any slope per GPa, is rough.", "The remaining notes are on the crystal's structure and ground state.", "In a crystal of molecules, the gap in r²SCAN+rVV10 was typically 35 to 45% narrower than by G₀W₀ in our tests."], "caution": "Some of these results are doubtful; see the notes after them.", "values": {"gap_slope_with_pressure_meV_per_GPa": -87.2, "gap_slope_with_log_volume_eV": 1.17, "least_direct_gap_slope_with_log_volume_eV": 0.99, "hydrostatic_bulk_modulus_GPa": 13.4}, "structure": {"cell": {"a": 7.17, "b": 7.59, "c": 7.885, "alpha": 107.25, "beta": 116.01, "gamma": 98.63}, "sites": [["C", "2i", 0.014, 0.2727, 0.0088], ["C", "2i", 0.0405, 0.1306, 0.8631], ["C", "2i", 0.0991, 0.186, 0.4369], ["C", "2i", 0.1282, 0.0335, 0.2898], ["C", "2i", 0.2483, 0.6272, 0.8906], ["C", "2i", 0.3746, 0.9292, 0.1812], ["C", "2i", 0.4861, 0.7562, 0.5343], ["H", "2i", 0.0724, 0.8545, 0.6055], ["H", "2i", 0.0942, 0.5126, 0.7705], ["H", "2i", 0.1482, 0.3278, 0.4333], ["H", "2i", 0.2023, 0.1521, 0.8826], ["H", "2i", 0.2005, 0.1992, 0.5945], ["H", "2i", 0.3224, 0.7014, 0.8252], ["H", "2i", 0.3614, 0.5646, 0.9795], ["H", "2i", 0.3321, 0.7848, 0.4962], ["H", "2i", 0.4942, 0.6447, 0.5962], ["H", "2i", 0.4952, 0.7039, 0.3955], ["O", "2i", 0.163, 0.4187, 0.1573], ["O", "2i", 0.441, 0.0464, 0.7951], ["N", "2i", 0.2002, 0.7662, 0.0251], ["N", "2i", 0.3327, 0.0632, 0.3114]], "relaxed_in": "r²SCAN+rVV10", "starting_structure": "a measured one from the Crystallography Open Database"}, "ground_state": {"method": "r²SCAN+rVV10", "program": "dft", "energy_above_hull_meV_per_atom": 139, "band_gap_eV": 3.79, "magnetic_order": "none"}, "notes_on_the_results": {"notes": ["With 2% less and more volume (steps of 0.02 in ln V), and the shape and atoms relaxed, the pressure changes by +0.29 and −0.24 GPa, which is a bulk modulus of 13.4 GPa. Each 1% of volume changes a by 0.21%, b by 0.44% and c by 0.46%, and the angles too.", "The r²SCAN+rVV10 gap changes by −24 meV when squeezed and by +23 meV when stretched, so dE/d ln V is 1.17 eV and dE/dP is −87.2 meV per GPa.", "The least direct gap changes by −20 meV when squeezed and by +20 meV when stretched, so its dE/d ln V is 0.99 eV and its dE/dP is −74.0 meV per GPa.", "A slope of under 1 eV in the volume is within the method's error, so even its sign is unsure.", "The remaining notes are on the crystal's structure and ground state.", "Its volume ends 9% smaller than in the measured structure from which it began. The calculation leaves out thermal and zero-point expansion."]}, "run_times": {"this_property": ["r²SCAN+rVV10 relaxation in a fixed cell, 11 runs (42 atoms, 150 k-points): from 24 s (1 step) to 92 s (8 steps) on 16 vCPUs (Intel Xeon), summing to 11 min.", "r²SCAN+rVV10 single point with band energies, 3 runs (42 atoms, 36 k-points, bands at 39 k-points): 10 to 16 s each on 16 vCPUs (Intel Xeon), summing to 36 s.", "Together these used 3.0 vCPU-hours."]}}